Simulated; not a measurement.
{"formula": "RhAgZn2", "space_group": "P4/mmm", "property": "optical response and colour of a metal", "method": {"name": "r²SCAN", "program": "dft", "known_error": "In our tests on 21 metals, its reflectance near 633 nm missed the measured one by 4 percentage points in the median, but by 19 to 28 in copper, TiN and AuAl₂, and in an earlier test by 38 in VN."}, "notes": ["The spectrum is that of independent particles, without local fields or spin–orbit coupling. The free electrons' damping isn't calculated, but taken as 0.1 eV. The transitions between bands are smeared by 0.1 eV, and their lifetimes, which would smooth peaks and dips, are left out.", "A reflectance is a flat surface's at normal incidence, and the colour is that of its mirror reflection in daylight. They and ε are means over polarisations. The film is free-standing and has that mean ε, and the sunlight is AM1.5G. The sphere is far smaller than the wavelength, and a value for a range is a mean over photon energy.", "r²SCAN puts the filled d bands of Ag too high, so any transitions from them begin too low, in a true metal by some tenths of an eV.", "The lowest plasmon is taken as the first energy at which ε₁ rises through zero with an ε₂ under 2, or under 5 if that zero is sharp. The strongest peak of energy loss can lie far higher. Over 8 eV ε₁ often grazes zero, so the plasmon can be many eV wide, and another zero could have counted. Its energy hasn't been tested against measurement."], "values": {"unscreened_plasma_energy_of_free_electrons_eV": 4.95, "least_unscreened_plasma_energy_over_polarisations_eV": 4.62, "polarisation_of_plasmon_and_onset": "along c", "lowest_plasmon_eV": 13.06, "interband_onset_eV": null, "reflectance_percent": {"450 nm": 48, "550 nm": 48, "633 nm": 47, "650 nm": 47}, "permittivity_at_633_nm": {"ε1": 2.4, "ε2": 13}, "interband_ε2": {"0.5 eV": 39, "0.75 eV": 45, "1 eV": 29, "1.25 eV": 20, "1.5 eV": 15, "2 eV": 13, "3 eV": 13, "5 eV": 5.8}, "colour_CIELAB": {"L*": 75, "a*": -1, "b*": 0, "C*": 1}, "sunlight_absorbed_by_an_opaque_piece_percent": 43, "daylight_through_a_10_nm_film_percent": 28, "width_of_hyperbolic_range_eV": 0.0, "absorption_of_a_small_sphere_in_water_um2_per_um3": {"400 to 700 nm": 16, "700 to 1350 nm": 7.4}, "mean_interband_ε2_from_800_to_2500_nm": 30}, "structure": {"cell": {"a": 4.051, "c": 3.465}, "sites": [["Rh", "1a", 0, 0, 0], ["Ag", "1c", 0.5, 0.5, 0], ["Zn", "2e", 0, 0.5, 0.5]], "relaxed_in": "r²SCAN", "starting_structure": "a calculated one from the Alexandria database"}, "ground_state": {"method": "r²SCAN", "program": "dft", "energy_above_hull_meV_per_atom": 41, "magnetic_order": "none"}, "notes_on_the_results": {"notes": ["The free electrons' plasma energy is 4.95 eV (4.6 across c and 5.6 along c). The plasmon is given for light polarised along c, where the crystal conducts best. That polarisation's ε₁ first rises through zero at 1.60 eV, but with an ε₂ of 9.0 that is too damped to count as a plasmon. The lowest zero that is sharp, or has little loss, is the plasmon at 13.06 eV.", "Up to 8 eV, the mean ε₂ of the transitions between bands has local peaks of 47 at 0.7 eV and 18 at 2.4 eV. For light polarised along c, the ε₂ of the transitions between bands is already over 1 at 0.3 eV, the lowest energy that is looked at, so no onset is given. A clear window, in which it stays under 1 just above the plasmon, is looked for only where the plasmon lies under 5 eV.", "At 633 nm, by axis, ε is −2.0 + 14i across c and 11 + 13i along c. Depending on the polarisation, it reflects 50% across c and 41% along c, a contrast of 10 points by the unrounded values.", "The absorption of a small sphere of it in water has no strong, clear peak between 0.5 and 5 eV, but rises to 80 μm² per μm³ by 5 eV. The sphere's plasmon needs ε₁ near −3.5 and a small ε₂.", "From 2.52 eV to 4.04 eV, ε₁ is negative for one polarisation and positive for another, and that is the widest of several such stretches. But to count as hyperbolic it has to be larger in size than ε₂ in both, and no such range is 0.05 eV wide. Within that stretch it comes nearest at 3.56 eV, where ε is 3.7 + 11i across c and −5.8 + 11i along c."]}, "run_times": {"this_property": ["r²SCAN single point with independent-particle optics (4 atoms, 1,008 k-points, 252-point k-mesh for the optics, 56 bands, k·p interpolation between the k-points): 29 s on 4 vCPUs (AMD EPYC)."]}}